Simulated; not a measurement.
{"formula": "YPt2Si2", "space_group": "P4/nmm", "property": "surface energy and work function", "of": {"face": "(0 0 1)", "terminations": ["Pt, with 2 Si at 1.22 Å beneath it as cut", "Y, with Si at 1.18 Å beneath it as cut"]}, "method": {"name": "r²SCAN on a slab", "program": "dft", "known_error": "In our r²SCAN tests, work functions were 0.2 eV too low on average and up to 0.7 (37 faces of 16 crystals), and five elements' mean surface energies within 21% of measurement; compounds' are untested."}, "notes": ["The surface stress is rough: in our test on one face of a metal, it went from 0.8 to 1.9 N/m with the mesh and the thickness.", "The cut breaks 23.0 Y–Pt (3.19 Å), 23.0 Y–Si (3.21 Å) and 5.7 Pt–Si (2.39 Å) bonds per nm², for the two new faces together.", "The slab's two sides differ, so its energy and stress are their means, and any pair of numbers is in the order of the terminations.", "The slab is bare and stoichiometric. A learned potential (PET-OMat) chose its cut and starting positions, from which r²SCAN relaxed it, with its middle held. A reconstruction may have been missed, and no other thickness was tried.", "The values leave out spin–orbit coupling."], "values": {"mean_surface_energy_J_per_m2": 1.91, "work_function_eV": [4.88, 2.56], "mean_tensile_surface_stress_averaged_over_directions_N_per_m": 1.5, "outer_atoms_move_out_from_slab_middle_A": [{"Pt": -0.05}, {"Y": -0.33}]}, "structure": {"origin_choice": 2, "cell": {"a": 4.171, "c": 9.859}, "sites": [["Y", "2c", 0.25, 0.25, 0.2529], ["Pt", "2a", 0.75, 0.25, 0], ["Pt", "2c", 0.25, 0.25, 0.6243], ["Si", "2b", 0.75, 0.25, 0.5], ["Si", "2c", 0.25, 0.25, 0.8663]], "relaxed_in": "r²SCAN", "starting_structure": "a calculated one from the Materials Project", "slab": {"atoms": 20, "thickness_A": 19.7, "surface_cell": {"a": 4.17, "b": 4.17, "gamma": 90.0}}}, "ground_state": {"method": "r²SCAN", "program": "dft", "energy_above_hull_meV_per_atom": 0, "magnetic_order": "none"}, "notes_on_the_results": {"notes": ["Another cut of this face gives 1.75 J/m², as the mean of its two sides."]}, "run_times": {"this_property": ["The learned potential PET-OMat, first guess at the structure, which DFT may not use (10 atoms): 10 s on 4 vCPUs (Intel Xeon).", "The learned potential PET-OMat, screening and relaxations of candidate slabs, 3 runs (at most 112 atoms): from 30 s (1 face) to 2.8 min (13 faces) on 16 vCPUs, summing to 3.9 min.", "r²SCAN relaxation in a fixed cell, 4 runs (cell with vacuum): from 19 s (20 atoms, 81 k-points, 5 steps) to 68 s (50 atoms, 28 k-points, 7 steps) on 16 vCPUs (AMD EPYC), summing to 2.4 min.", "r²SCAN single point, 7 runs: from 10 s (10 atoms, 1,183 k-points) to 55 s (50 atoms, 50 k-points, cell with vacuum) on 16 vCPUs (AMD EPYC), summing to 2.9 min.", "Together these used 2.5 vCPU-hours.", "These runs were for 4 cuts of its faces together."]}}